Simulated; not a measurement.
{"formula": "Rb4MgCd3Cl12", "space_group": "Im-3m", "property": "refractive index and optical absorption", "method": {"name": "r²SCAN+rVV10 by independent particles, moved to HSE06's gap, without excitons, local fields, phonons or spin–orbit coupling", "program": "dft", "known_error": "In our tests on 54 crystals with direct gaps over 1.2 eV, it missed the refractive index measured below the gap by 3% on average, while Abbe numbers were about a quarter too high, and absorption near the edge was often only half the measured."}, "notes": ["The onsets share the error of HSE06's gap. In our tests on 31 oxides and halides of Zn, Cd, Ga, In, Ge, Sn or Sb, HSE06's gap was nearly always narrower than the measured one, by 0.55 eV on average.", "The remaining notes are on the crystal's structure and ground state.", "The gap of a halide in r²SCAN+rVV10 is typically 25 to 35% too narrow, by our tests."], "values": {"refractive_index_at_long_wavelengths": 1.74, "electronic_permittivity": 3.02, "refractive_index_at_589_nm": 1.77, "abbe_number": 36, "onset_of_direct_absorption_at_1_per_μm_eV": 4.34, "onset_above_band_gap_eV": 0.68, "onset_of_direct_absorption_at_10_per_μm_eV": 5.87, "direct_absorption_at_589_nm_per_μm": 0, "efficiency_of_an_ideal_solar_cell_0.5_μm_thick_by_direct_absorption_percent": 0.0}, "structure": {"cell": {"a": 10.255}, "sites": [["Rb", "8c", 0.25, 0.25, 0.25], ["Mg", "2a", 0, 0, 0], ["Cd", "6b", 0, 0.5, 0.5], ["Cl", "12d", 0.25, 0, 0.5], ["Cl", "12e", 0.2435, 0, 0]], "relaxed_in": "r²SCAN+rVV10", "starting_structure": "a calculated one from the Alexandria database"}, "ground_state": {"method": "r²SCAN+rVV10", "program": "dft", "energy_above_hull_meV_per_atom": 21, "magnetic_order": "none"}, "notes_on_the_results": {"notes": ["Every transition is moved up by 0.67 eV, which makes the least direct gap 3.65 eV, as in HSE06. That is also its band gap.", "The transition across r²SCAN+rVV10's least direct gap, at Γ, is forbidden or nearly so: its Kane energy 2|p|²/m is under 0.01 eV. The first transition at that point whose mean Kane energy is 1 eV or more lies 0.67 eV higher.", "Direct absorption that is under 1 per μm, but can still matter in a thick piece, begins at the least direct gap of 3.65 eV.", "Up to 11 eV, the mean ε₂, smoothed, has a peak of 4.1 at 10.3 eV."]}, "run_times": {"this_property": ["HSE06 single point with band energies (20 atoms, 3×3×3 k-mesh, bands at 1 k-point): 63 s on 16 vCPUs (Intel Xeon).", "r²SCAN+rVV10 single point with independent-particle optics, 2 runs (20 atoms, 32 k-points): 36 s (1 k-point for the optics, 42 empty bands) and 9.3 min (97 empty bands) on 4 vCPUs (AMD EPYC).", "Together these used 56 vCPU-minutes."]}}